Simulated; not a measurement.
{"formula": "Ba2ZnO3", "space_group": "C2/c", "property": "point defect", "of": {"defect": "interstitial Ba"}, "method": {"name": "DD-RSH-CAM supercell at one k-point, with the atoms held where r²SCAN left them after a search in PBEsol, and corrected for its size", "program": "VASP 6.6.1, with our DFT code for the band gap and the permittivities, and pydefect 0.10.1 for the correction", "known_error": "This sort of defect wasn't checked systematically, but donors' levels deeper than 0.1 eV were 0.4 eV from measured ones on average, and anion vacancies' 0.2 eV."}, "notes": ["Charges from +2 to 0 were calculated, in a supercell of 72 atoms whose images lie 10.5 Å apart. There, at one mean-value k-point, away from Γ, VASP relaxed seven defect structures with PBEsol, and then, with r²SCAN, the best at each charge that the defect held. A relaxation stops, often at its first step in the second functional, once it is predicted to gain under 4 meV more in the first or 8 meV in the second, and that gain is counted. One that runs out of steps may have up to 50 meV left. The size correction (after Kumagai and Oba) uses a static permittivity of 17 to 22 by axis.", "Only its likeliest places were calculated, so a lower one may have been missed. Only the nearest neighbours are listed, so longer bonds may be left out.", "In our tests on nine oxides of Zn, Cd or main-group metals, DD-RSH-CAM's gap was always wider than the measured one, by 0.7 eV on average. So this gap may be too wide, and levels may lie nearer one edge or both than is given.", "The remaining notes are on the crystal's structure and ground state.", "The gap in r²SCAN is typically 20 to 30% too narrow, by our tests."], "caution": "Some of these results are doubtful; see the notes after them.", "structure": {"cell": {"a": 5.849, "b": 11.374, "c": 12.585, "beta": 93.29}, "sites": [["Ba", "8f", 0.2336, 0.2051, 0.3474], ["Ba", "8f", 0.2409, 0.1037, 0.925], ["Zn", "8f", 0.2294, 0.4983, 0.8362], ["O", "4e", 0, 0.003, 0.25], ["O", "4e", 0, 0.4063, 0.25], ["O", "8f", 0.1818, 0.3297, 0.8669], ["O", "8f", 0.2271, 0.0985, 0.5352]], "relaxed_in": "r²SCAN", "starting_structure": "a measured one from the Crystallography Open Database"}, "values": {"host_band_gap_eV": 5.8, "stable_charges": null, "transition_levels": [{"charges": "+2/0", "above_valence_band_eV": null, "below_conduction_band_eV": null}]}, "ground_state": {"method": "r²SCAN", "program": "our DFT code", "energy_above_hull_meV_per_atom": 0, "magnetic_order": "none"}, "notes_on_the_results": {"notes": ["VASP then ran DD-RSH-CAM on two of the defect's structures and on the perfect cell, with the atoms held. Those are the states that were stable in r²SCAN or might become so, and the hybrid hasn't tested any other charge. The valence-band top is the perfect cell's highest level, moved by r²SCAN's step from its k-point to the true top, and the gap of 5.8 eV is DD-RSH-CAM's by our DFT code. DD-RSH-CAM's share of exact exchange falls from 100% at short range to 25% at long range, which is the inverse of the crystal's electronic permittivity, and is half way between at 0.4 Å.", "As the Fermi level rises through the gap, the defect's charge seems to go from +2 to 0. (+2/0) isn't settled: at a charge of +1, the search for a trapped electron found only one that has at most a quarter of its orbital on any one atom, and whose depth this method can't give. Such a carrier can still be a small polaron that one atom shares with its neighbours. By r²SCAN or r²SCAN+rVV10, with the self-interaction taken out, most that we examined had over two thirds of their orbital on seven atoms. Whatever that state's energy, the charges +2 and 0 cross 4.65 eV above the valence-band top and 1.15 eV below the conduction-band bottom. The charge of 0 may not be stable at all, since the state at a charge of +1 may lie lower. No negative state was found to be stable in the gap.", "Counting from the valence-band top, the study from r²SCAN's energies, in HSE06's gap of 4.4 eV, has (+2/0) unsettled at 3.64 eV.", "At a charge of +2, it has 6 O at 2.48 to 3.02 Å and 2 Zn at 3.02 Å, and 2 Ba atoms have moved 0.8 Å away from it. At a charge of 0, it has 4 O at 2.52 to 3.07 Å and 1 Ba at 3.06 Å, and 2 Ba atoms have moved 0.8 Å away from it.", "No run was made at a negative charge, since the search stops where PBEsol shows no level of the defect's own for more electrons, so such a state isn't ruled out."]}, "run_times": {"this_property": ["Our DFT code, r²SCAN DFPT permittivity and Born charges with their ground state (24 atoms, 24 k-points, further k-points of its own for the field's response): 25 s on 16 vCPUs (AMD EPYC).", "Our DFT code, RPA@r²SCAN dielectric matrix at one q-point with its ground state (24 atoms, 3 k-points, 1,744 empty bands, 150 eV screening cutoff): 49 s on 16 vCPUs (AMD EPYC).", "Our DFT code, DD-RSH-CAM single point (24 atoms, 20 k-points): 2.1 min on 16 vCPUs (AMD EPYC).", "Our DFT code, DD-RSH-CAM's screened stand-in single point with band energies (24 atoms, 20 k-points, bands at 1 k-point): 2.2 min on 16 vCPUs (AMD EPYC).", "Our DFT code, r²SCAN single point (24 atoms, 24 k-points): 13 s on 4 vCPUs (AMD EPYC).", "Our DFT code, HSE06 single point with band energies (24 atoms, 20 k-points, bands at 1 k-point): 2.6 min on 16 vCPUs (AMD EPYC).", "Our DFT code, r²SCAN single point with band energies (24 atoms, 50 k-points, bands at 4 k-points): 10 s on 16 vCPUs (AMD EPYC).", "Our DFT code, r²SCAN DFPT Γ-point phonons, permittivity and Born charges with their ground state (24 atoms, 24 k-points, further k-points of its own for the field's response): 72 s on 16 vCPUs (AMD EPYC).", "pydefect, finite-size charge corrections, 14 runs: 2 to 4 s each on 4 vCPUs, summing to 36 s.", "Its runs, timed or not, include those on the perfect crystal, and the semilocal search for the defect's structures."]}}